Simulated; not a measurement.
{"formula": "CaAgBi", "space_group": "P-62m", "property": "orbital make-up of the electronic states", "method": {"name": "r²SCAN+rVV10, with Löwdin's projections of the states", "program": "our DFT code", "known_error": "In our tests on 61 crystals, our DFT code and VASP agreed within 0.05 eV on a centre and 1 point on a share nine times in ten, but another choice of orbitals often changes a share by 10 to 60% of itself, and typically moves a centre by 0.1 eV, or by 0.3 for an early metal's d and 0.7 for a metal's p."}, "notes": ["Our DFT code projects the states on free atoms' orbitals, made orthogonal by Löwdin's method, and our own script averages over energy, so counts and shares are approximate.", "A shell's centre is the mean energy of the middle 80% of its filled states, over all its element's atoms, and its marks are the means around their 10% and 90% points. Its count includes its share of the bonds, so a formally empty shell has one too.", "Energies are from the Fermi level, and states are counted down to −12 eV, or −17 for Bi 6s and Bi 6p. A shell may have gaps between its marks, so its centre is a mean and needn't be a level. Weight in a distant band can pull a mark far out, and the centre too.", "Densities of states are of both spins, and are converged to about 5%, except beside narrow peaks and in dips. Those at the Fermi level are averaged over about 0.1 eV, so beside a steep edge they take in its tail.", "The rest of the states lies in shells that aren't named, such as most elements' outer s, or in no orbital, as between the atoms. Most metals' empty p shells aren't projected on, so their neighbours' counts and shares take in part of that weight.", "The empty d shell of Ca is projected on for the shares, and not for the counts.", "The d shell of Ca is wide enough to take in part of the neighbours' states, so its weight at the Fermi level can be too high.", "These states are calculated without spin–orbit coupling, which would split Bi 6p."], "caution": "The crystal's structure or ground state is in some doubt; see the notes after the results.", "structure": {"cell": {"a": 7.636, "c": 4.616}, "sites": [["Ca", "3f", 0.4212, 0, 0], ["Ag", "3g", 0.7552, 0, 0.5], ["Bi", "1a", 0, 0, 0], ["Bi", "2d", "1/3", "2/3", 0.5]], "relaxed_in": "r²SCAN+rVV10", "starting_structure": "a calculated one from the Open Quantum Materials Database"}, "values": {"filled_shells": {"Ag 4d": {"electrons_per_atom": 9.9, "centre_eV": -5.32, "lower_mark_eV": -5.8, "upper_mark_eV": -4.4}, "Bi 6s": {"electrons_per_atom": 1.8, "centre_eV": -11.62, "lower_mark_eV": -11.9, "upper_mark_eV": -8.4}, "Bi 6p": {"electrons_per_atom": 4.6, "centre_eV": -2.9, "lower_mark_eV": -5.6, "upper_mark_eV": -1.3}}, "states_at_the_fermi_level_per_eV_per_atom": 0.005, "mean_states_per_eV_per_atom_in_ranges_from_the_fermi_level": {"−1.5 to 0 eV": 0.19, "−0.3 to 0 eV": 0.008, "0 to 0.3 eV": 0.017, "0 to 1.5 eV": 0.45}, "shares_at_the_fermi_level_percent": {"Bi 6p": 54, "Ca 3d": 19, "Ag 4d": 9, "Bi 6s": 4, "the rest": 14}, "states_at_the_fermi_level_per_eV_per_atom_of_its_element": {"Ca 3d": 0.003, "Ag 4d": 0.001, "Bi 6s": 0.001, "Bi 6p": 0.009}}, "ground_state": {"method": "r²SCAN+rVV10", "program": "our DFT code", "energy_above_hull_meV_per_atom": 0, "magnetic_order": "none"}, "notes_on_the_results": {"notes": ["Within 1.5 eV of the Fermi level the density of states, per eV and atom and averaged over about 0.1 eV, is highest (1.00) at +1.25 eV. Within 1.5 eV of the Fermi level it is lowest (0.003) at −0.05 eV.", "The remaining notes are on the crystal's structure and ground state.", "The ground state's bands, in r²SCAN+rVV10, touch or overlap only slightly, and that functional can close a real gap."]}, "run_times": {"this_property": ["Our DFT code, r²SCAN+rVV10 single point with density of states, 2 runs (9 atoms, 175 k-points, 1,400-point k-mesh for the density of states): 29 to 30 s each on 16 vCPUs.", "Of these, the runs added for the analysis of the shells (methods run: r²SCAN+rVV10) used 7.7 vCPU-minutes.", "Of these, the runs added for the analysis of the Fermi level (methods run: r²SCAN+rVV10) used 8.0 vCPU-minutes.", "A calculation may also rest on runs that weren't added for it."]}}